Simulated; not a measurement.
{"material": "amorphous SiO₂/largely crystalline HfO₂ with an oxide layer of 50% Dy and 50% Zr, at 3.6×10¹⁴ cations/cm²", "family": "thinner and thicker dipole layers between amorphous silica and largely crystalline hafnia", "design": {"dopant": "Dy", "codopant": "Zr", "share": 50, "cations": 4}, "added_cations_1e14_per_cm2": {"Dy": 1.81, "Zr": 1.81}, "method": "Learned potentials made this structure. NEP89 quenched the two films, and PET-MAD relaxed them, and then, with every mass set to 25 u, melted the middle of the stack at 5000 K, held it at 3200 K for 4.5 ps, cooled it to 1400 K in 9 ps and then to 100 K, and relaxed it. r²SCAN in our DFT code at 500 eV (PAW, Γ point, dipole correction) then relaxed it for up to 12 steps, towards 0.12 eV/Å. Atoms tagged 0 stayed where the potentials put them, and those tagged 2 moved as one body. The undoped stacks' and crystalline oxides' values were calculated beforehand in our DFT code, with the same PAW files. A threshold shift is the vacuum step of a blank, which is the same stack with a layer of HfO₂, less this stack's. The learned potential is poor for open 4f shells, so it melted Y in place of Dy, and only the DFT relaxation tells the two apart. There Dy is trivalent, with its 4f electrons held in the core, so their levels are left out of the gap. The blank's layer has as many cations as this one. What HSE06 adds to the blank is taken from a blank with eight. No cell was tested for whether bonds still join the silica to the hafnia.", "check_against_measurements": "At this dose the method failed its check. With La, Al and Y, mean shifts from the blank were 0.165 V off, where predicting no shift gives 0.166, though the three came out in the measured order. From the stack with no layer, which wasn't the check's zero, they were 0.05 V off. The measured values were interpolated or scaled from other doses, and the other elements and quantities are unchecked at this one. Measured with Dy alone, in other stacks: about −0.25 V from a 1 nm cap, of which an unknown share reached the interface (Van Elshocht et al., Journal of Vacuum Science and Technology B 27, 209, 2009). No measured shift was compared for Zr.", "limits": "There is no silicon channel, gate metal or fixed charge, and the layer was put at the interface by hand. The potentials have no explicit long-range electrostatics. PET-MAD's energies favour large dipoles more than r²SCAN's do, so it probably exaggerates differences between layers. The slab's free faces can set its gap. The melt's height is fixed by an assumed volume for each oxide, which the added thickness mostly repeats.", "note": "This is one small glass. Its step scatters from glass to glass by 0.6 to 1.2 V, depending on the layer, so only the mean of many is a prediction. A state's shares are as our DFT code divides it among the atoms, and another division would give other shares.", "caution": "Some of these results are doubtful; see the notes after them.", "zero_of_the_shifts": "The blank only adds HfO₂ to HfO₂, which should shift nothing, yet its vacuum step lies 0.21 ± 0.05 V from that of the stack with no layer, for an unknown cause. So the zero of these shifts is unsure by about that much, and those from the blank were mostly more negative than the measured ones. This layer's mean shift is negative from the blank and positive from the stack with no layer, so the calculation doesn't show which way it moves a threshold.", "threshold_shift_of_all_cells_V": {"mean": -0.064, "standard_error": 0.065, "cells": 128, "mean_from_the_stack_with_no_layer": 0.15}, "r2SCAN": {"vacuum_step_hafnia_less_silica_eV": -1.109, "slab_gap_eV": 4.332, "highest_filled_state_shares": {"Si": 0.03, "O": 0.95, "Hf": 0.01, "Dy": 0.0, "Zr": 0.0}, "lowest_empty_state_shares": {"Si": 0.0, "O": 0.42, "Hf": 0.57, "Dy": 0.0, "Zr": 0.01}, "threshold_shift_V": -0.335, "largest_force_left_eV_per_angstrom": 0.048, "dopants": {"Dy": {"effective_coordination_number": 5.98, "oxygen_bond_angstrom": 2.283, "share_of_its_oxygens_on_Si": 0.31, "share_of_its_oxygens_on_Hf": 0.77}, "Zr": {"effective_coordination_number": 4.72, "oxygen_bond_angstrom": 2.059, "share_of_its_oxygens_on_Si": 0.4, "share_of_its_oxygens_on_Hf": 0.7}}, "Si_O_Si_bridges": 42, "oxygens_on_one_Si": 12, "O_O_bonds": 0}, "structure_from_the_learned_potentials": {"cell_angstrom": [10.5, 10.5, 28.0], "elements": "Si O O O O O O Si O Si O O Si O Si Si O O O O O O O Si O Si Si Si O Si O O Si O Si O O O Si Si O O O O O O Si Si O O O O O O Si Si O O O O O Si Si O O O O Si O Si O Si Hf O O Hf O O Hf Hf Hf O O Hf O O Hf O O O O O O Hf Hf O O Hf O O O O O O O O Hf O O Hf O O Hf Hf O O Hf O O O O O O Hf O Hf O O O Hf O O O Hf Hf Hf Hf O O O O O Hf Hf Dy O O Zr O O O Zr Dy O O", "tags": "11101010101011101001100101010110001111101001011000011100110100110100000121111222111222112121221211121112111222122122121122212111121221212121222211111111111", "positions_angstrom": [[8.061, 3.424, 11.761], [2.432, 10.426, 11.455], [7.074, 5.863, 16.789], [4.388, 4.452, 6.26], [0.589, 6.24, 13.568], [7.135, 4.186, 6.193], [1.819, 2.315, 11.939], [8.097, 5.47, 6.569], [6.958, 2.268, 12.396], [2.338, 1.19, 6.005], [6.285, 1.188, 10.037], [5.652, 2.505, 7.638], [5.398, 8.092, 9.775], [4.923, 6.843, 10.701], [0.639, 1.797, 15.096], [0.326, 8.301, 8.63], [6.818, 0.383, 14.807], [5.387, 7.601, 8.238], [7.51, 8.94, 7.171], [6.279, 10.203, 12.373], [2.972, 5.609, 11.966], [2.685, 3.723, 7.973], [7.8, 0.941, 7.762], [0.559, 3.031, 11.157], [9.202, 10.196, 5.616], [6.024, 1.113, 11.637], [0.176, 9.542, 5.947], [1.664, 5.227, 12.805], [9.549, 5.746, 5.868], [3.03, 1.432, 11.346], [7.646, 6.306, 10.264], [5.148, 8.707, 5.976], [6.307, 1.23, 8.409], [0.181, 9.492, 7.562], [2.761, 9.017, 10.711], [7.902, 4.713, 12.663], [9.445, 8.199, 9.476], [4.19, 9.183, 9.96], [7.388, 5.04, 9.309], [5.132, 10.328, 6.232], [9.526, 2.656, 11.581], [1.743, 5.409, 6.032], [5.978, 4.854, 8.474], [0.721, 4.55, 11.67], [0.517, 6.892, 7.839], [3.345, 1.819, 9.794], [4.073, 6.786, 12.087], [0.481, 6.482, 6.265], [0.49, 7.967, 5.48], [2.345, 2.781, 5.547], [3.814, 0.568, 5.687], [6.872, 8.669, 10.176], [1.578, 8.563, 9.687], [0.0, 3.225, 14.67], [2.765, 4.144, 6.402], [6.256, 7.944, 6.907], [7.598, 3.712, 10.212], [4.974, 6.664, 13.362], [8.501, 5.274, 8.144], [4.485, 1.565, 12.062], [6.557, 0.323, 5.57], [7.849, 10.387, 6.5], [6.182, 9.592, 13.941], [8.842, 7.963, 11.991], [1.267, 0.123, 5.375], [0.896, 2.695, 9.589], [5.297, 0.058, 7.858], [2.272, 2.344, 8.718], [1.971, 1.234, 7.588], [5.749, 4.013, 7.084], [7.004, 6.656, 6.289], [8.241, 7.804, 10.505], [9.95, 2.166, 22.19], [9.864, 0.842, 15.22], [4.476, 4.973, 17.203], [0.933, 5.723, 18.385], [7.078, 0.442, 19.017], [3.552, 3.915, 22.616], [2.11, 7.413, 21.095], [4.701, 5.663, 22.182], [8.0, 3.841, 17.029], [4.555, 9.532, 14.279], [1.483, 2.151, 16.512], [9.949, 5.665, 22.198], [5.95, 5.664, 20.598], [5.992, 0.413, 22.564], [1.042, 9.108, 18.227], [1.779, 5.372, 16.55], [8.801, 7.416, 22.625], [1.971, 7.395, 18.963], [8.804, 0.422, 22.624], [7.592, 3.691, 15.1], [8.802, 3.914, 22.62], [4.699, 9.161, 22.188], [8.465, 7.453, 16.937], [0.7, 9.158, 20.613], [7.269, 9.109, 17.02], [5.73, 5.899, 18.396], [7.123, 8.268, 14.13], [0.744, 3.917, 22.563], [4.756, 7.585, 18.326], [9.974, 10.328, 17.989], [9.024, 2.192, 17.445], [3.228, 9.162, 20.801], [7.316, 7.372, 18.928], [10.195, 7.464, 17.925], [9.554, 7.969, 13.856], [8.48, 2.166, 20.801], [0.744, 0.415, 22.563], [7.366, 7.415, 21.091], [6.602, 2.148, 16.761], [3.552, 7.413, 22.615], [9.951, 9.165, 22.2], [5.745, 1.972, 18.554], [8.479, 9.167, 20.814], [3.224, 5.664, 20.799], [3.51, 4.028, 15.803], [0.707, 2.164, 20.607], [1.563, 3.943, 18.996], [3.051, 8.113, 12.052], [0.698, 5.668, 20.611], [3.231, 2.162, 20.806], [5.993, 3.92, 22.563], [6.1, 2.363, 14.808], [3.553, 0.411, 22.619], [0.264, 5.062, 15.263], [1.826, 0.996, 14.301], [6.862, 3.884, 18.804], [4.14, 2.025, 15.553], [7.367, 0.416, 21.096], [9.789, 4.866, 17.244], [8.478, 5.666, 20.81], [5.992, 7.41, 22.559], [5.988, 9.103, 18.534], [7.364, 3.917, 21.091], [3.192, 0.95, 17.085], [4.699, 2.164, 22.195], [2.177, 9.603, 16.454], [5.953, 2.17, 20.612], [3.889, 2.495, 18.123], [0.743, 7.416, 22.573], [5.953, 9.16, 20.606], [2.114, 3.913, 21.09], [2.116, 0.412, 21.092], [0.386, 2.078, 18.468], [9.078, 6.381, 15.116], [4.807, 0.104, 17.867], [8.556, 0.247, 16.571], [1.988, 0.4, 18.834], [2.182, 4.478, 14.185], [0.826, 8.832, 13.763], [2.47, 9.64, 14.335], [6.749, 5.767, 14.186], [5.084, 4.169, 14.601], [9.295, 8.873, 15.687]]}, "structure_after_r2SCAN": {"cell_angstrom": [10.5, 10.5, 28.0], "elements": "Si O O O O O O Si O Si O O Si O Si Si O O O O O O O Si O Si Si Si O Si O O Si O Si O O O Si Si O O O O O O Si Si O O O O O O Si Si O O O O O Si Si O O O O Si O Si O Si Hf O O Hf O O Hf Hf Hf O O Hf O O Hf O O O O O O Hf Hf O O Hf O O O O O O O O Hf O O Hf O O Hf Hf O O Hf O O O O O O Hf O Hf O O O Hf O O O Hf Hf Hf Hf O O O O O Hf Hf Dy O O Zr O O O Zr Dy O O", "tags": "11101010101011101001100101010110001111101001011000011100110100110100000121111222111222112121221211121112111222122122121122212111121221212121222211111111111", "positions_angstrom": [[8.065, 3.399, 11.699], [2.417, 10.474, 11.401], [6.988, 5.744, 16.515], [4.388, 4.452, 6.26], [0.511, 6.204, 13.37], [7.135, 4.186, 6.193], [1.805, 2.369, 11.895], [8.097, 5.47, 6.569], [6.954, 2.245, 12.334], [2.338, 1.19, 6.005], [6.272, 1.192, 10.017], [5.652, 2.505, 7.638], [5.388, 8.138, 9.752], [4.959, 6.927, 10.738], [0.592, 1.657, 14.807], [0.326, 8.301, 8.63], [6.82, 0.313, 14.683], [5.387, 7.601, 8.238], [7.51, 8.94, 7.171], [6.238, 10.165, 12.282], [2.87, 5.724, 11.726], [2.685, 3.723, 7.973], [7.8, 0.941, 7.762], [0.523, 3.004, 11.076], [9.202, 10.196, 5.616], [6.006, 1.091, 11.594], [0.176, 9.542, 5.947], [1.602, 5.244, 12.573], [9.549, 5.746, 5.868], [3.026, 1.478, 11.341], [7.59, 6.34, 10.216], [5.148, 8.707, 5.976], [6.307, 1.23, 8.409], [0.181, 9.492, 7.562], [2.746, 9.064, 10.676], [7.914, 4.72, 12.547], [9.418, 8.197, 9.406], [4.163, 9.212, 9.914], [7.383, 5.045, 9.295], [5.132, 10.328, 6.232], [9.509, 2.607, 11.526], [1.743, 5.409, 6.032], [5.978, 4.854, 8.474], [0.661, 4.564, 11.44], [0.517, 6.892, 7.839], [3.362, 1.866, 9.796], [4.02, 6.816, 12.052], [0.481, 6.482, 6.265], [0.49, 7.967, 5.48], [2.345, 2.781, 5.547], [3.814, 0.568, 5.687], [6.863, 8.736, 10.082], [1.557, 8.568, 9.695], [-0.003, 3.094, 14.341], [2.765, 4.144, 6.402], [6.256, 7.944, 6.907], [7.603, 3.695, 10.155], [4.796, 6.606, 13.387], [8.501, 5.274, 8.144], [4.487, 1.58, 12.06], [6.557, 0.323, 5.57], [7.849, 10.387, 6.5], [6.155, 9.526, 13.844], [8.781, 8.02, 11.882], [1.267, 0.123, 5.375], [0.864, 2.616, 9.532], [5.297, 0.058, 7.858], [2.272, 2.344, 8.718], [1.971, 1.234, 7.588], [5.749, 4.013, 7.084], [7.004, 6.656, 6.289], [8.2, 7.838, 10.411], [9.858, 2.045, 21.891], [9.819, 0.701, 14.893], [4.409, 4.824, 16.961], [0.867, 5.593, 18.11], [6.985, 0.335, 18.716], [3.461, 3.793, 22.317], [2.018, 7.292, 20.796], [4.609, 5.542, 21.883], [7.917, 3.718, 16.789], [4.546, 9.502, 14.188], [1.384, 2.031, 16.24], [9.857, 5.544, 21.899], [5.858, 5.543, 20.298], [5.9, 0.292, 22.265], [0.983, 8.982, 17.939], [1.701, 5.246, 16.267], [8.709, 7.295, 22.326], [1.912, 7.266, 18.666], [8.712, 0.301, 22.325], [7.562, 3.604, 14.856], [8.71, 3.792, 22.321], [4.607, 9.039, 21.889], [8.405, 7.325, 16.713], [0.608, 9.037, 20.314], [7.23, 8.989, 16.75], [5.649, 5.79, 18.122], [7.044, 8.171, 13.997], [0.652, 3.795, 22.264], [4.699, 7.476, 17.995], [9.931, 10.226, 17.726], [8.932, 2.049, 17.118], [3.136, 9.041, 20.502], [7.242, 7.254, 18.641], [10.121, 7.332, 17.704], [9.557, 7.872, 13.681], [8.388, 2.045, 20.502], [0.652, 0.294, 22.264], [7.274, 7.294, 20.792], [6.436, 2.187, 16.518], [3.46, 7.292, 22.316], [9.859, 9.043, 21.901], [5.617, 1.856, 18.276], [8.387, 9.046, 20.514], [3.132, 5.542, 20.5], [3.448, 3.952, 15.517], [0.615, 2.043, 20.308], [1.489, 3.813, 18.709], [3.058, 8.197, 12.046], [0.606, 5.547, 20.312], [3.139, 2.041, 20.507], [5.901, 3.799, 22.264], [6.034, 2.314, 14.563], [3.461, 0.29, 22.32], [0.172, 4.92, 15.011], [1.839, 0.859, 14.092], [6.8, 3.78, 18.567], [4.059, 1.974, 15.272], [7.275, 0.295, 20.797], [9.729, 4.724, 16.983], [8.386, 5.545, 20.511], [5.9, 7.289, 22.26], [5.908, 9.006, 18.223], [7.272, 3.795, 20.792], [3.11, 0.828, 16.759], [4.607, 2.042, 21.896], [2.107, 9.45, 16.186], [5.861, 2.049, 20.313], [3.759, 2.342, 17.846], [0.651, 7.294, 22.274], [5.861, 9.038, 20.307], [2.023, 3.792, 20.791], [2.024, 0.291, 20.793], [0.301, 1.933, 18.177], [9.012, 6.265, 14.909], [4.741, -0.004, 17.532], [8.529, 0.11, 16.286], [1.92, 0.272, 18.538], [2.137, 4.451, 13.901], [0.774, 8.786, 13.487], [2.454, 9.486, 14.084], [6.689, 5.72, 14.07], [5.051, 4.103, 14.346], [9.312, 8.744, 15.499]]}, "notes_on_the_results": {"known_limit": "Where our DFT code holds a lanthanide's 4f shell in the core, it uses pslibrary's PAW files with an added f projector. That projector was set by agreement with VASP, so a repeat in VASP isn't wholly independent. "}, "run_times": ["melt and quench of 2 cells with the learned potential PET-MAD, 64 runs (155 atoms): 1,913 to 5,503 s each on 4 vCPUs (AMD EPYC, Intel Xeon).", "r²SCAN relaxation in our DFT code, 128 runs (155 atoms): 96 to 713 s each on 16 vCPUs (AMD EPYC, Intel Xeon).", "HSE06 single point in our DFT code, 4 runs (155 atoms): 552 to 812 s each on 16 vCPUs (AMD EPYC)."]}